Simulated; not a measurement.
{"formula": "YRh3C", "space_group": "Pm-3m", "property": "surface energy and work function", "of": {"face": "(1 1 1)", "termination": "half a plane of C, with YRh3 at 1.20 Å beneath it as cut"}, "method": {"name": "r²SCAN on a slab", "program": "dft", "known_error": "In our r²SCAN tests, work functions were 0.2 eV too low on average and up to 0.7 (37 faces of 16 crystals), and five elements' mean surface energies within 21% of measurement; compounds' are untested."}, "notes": ["The surface stress is rough: in our test on one face of a metal, it went from 0.8 to 1.9 N/m with the mesh and the thickness.", "The cut leaves half of one plane on each side, and a face that ends in a whole plane can have very different values.", "The cut breaks 20.1 Rh–Rh (2.94 Å), 20.1 Y–Rh (2.94 Å) and 10.1 Rh–C (2.08 Å) bonds per nm², for the two new faces together.", "The slab is bare and stoichiometric. A learned potential (PET-OMat) chose its cut and starting positions, from which r²SCAN relaxed it. A reconstruction may have been missed, and no other thickness was tried."], "structure": {"cell": {"a": 4.151}, "sites": [["Y", "1a", 0, 0, 0], ["Rh", "3c", 0, 0.5, 0.5], ["C", "1b", 0.5, 0.5, 0.5]], "relaxed_in": "r²SCAN", "starting_structure": "a calculated one from the Materials Project", "slab": {"atoms": 60, "thickness_A": 14.4, "surface_cell": {"a": 5.87, "b": 10.17, "gamma": 90.0}}}, "values": {"surface_energy_J_per_m2": 1.86, "work_function_eV": 4.45, "tensile_surface_stress_averaged_over_directions_N_per_m": 2.0, "outer_atoms_move_out_from_slab_middle_A": {"C": -0.34}}, "ground_state": {"method": "r²SCAN", "program": "dft", "energy_above_hull_meV_per_atom": 8, "magnetic_order": "none"}, "notes_on_the_results": {"notes": ["Another cut of this face gives 1.95 J/m², as the mean of its two sides."]}, "run_times": {"this_property": ["The learned potential PET-OMat, first guess at the structure, which DFT may not use (5 atoms): 13 s on 4 vCPUs (Intel Xeon).", "The learned potential PET-OMat, screening and relaxations of candidate slabs, 3 runs (at most 112 atoms): from 27 s (1 face) to 85 s (7 faces) on 16 vCPUs (Intel Xeon), summing to 2.4 min.", "r²SCAN relaxation in a fixed cell, 5 runs (cell with vacuum): from 22 s (20 atoms, 81 k-points, 6 steps) to 98 s (60 atoms, 28 k-points, 7 steps) on 16 vCPUs (AMD EPYC), summing to 4.2 min.", "r²SCAN single point, 7 runs: from 19 s (20 atoms, 196 k-points, cell with vacuum) to 96 s (60 atoms, 60 k-points, cell with vacuum) on 16 vCPUs (AMD EPYC), summing to 5.5 min.", "r²SCAN single point, 3 runs (5 atoms): from 13 s (3,136 k-points) to 33 s (3,220 k-points) on 4 vCPUs (AMD EPYC), summing to 72 s.", "Together these used 3.3 vCPU-hours.", "These runs were for 5 cuts of its faces together."]}}